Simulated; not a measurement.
{"series": "Loss of Cl from ZnClZ as a radical, in the gas", "what_changes": "the ligand Z, which stays", "about": "These values are gathered from the members' own records, and the series may have further members that aren't given here. A pair of members is compared in the methods that have both. The methods disagree on it if two put it in opposite orders, each by more than any stated margin, and it's otherwise too close to tell if one is within that margin. Signs are counted likewise. A percentage is null where the mean size is within the margin. Agreement between methods doesn't show that they're right.", "quantities": [{"quantity": "the reaction's enthalpy at 298 K, in kJ/mol", "methods_and_checks": ["Single points, in Gaussian bases, on PBE0-D3(BJ) structures, with shared vibrational and spin–orbit terms. CCSD(T) is in a triple-zeta basis, with MP2's correction to quadruple zeta. A member may never have been made. The check that follows covers only the members that are marked as within it. On 36 measured main-group bond enthalpies (nearly all to H, halogens or alkyls, and none of them to Ga or In), ωB97M-V is off by a mean of 10 kJ/mol (3.1%), and passes the marks that were set beforehand."], "members": [{"member": "ZnCpCl (Z = Cp)", "note": "It's within the check.", "ωB97M-V": 428.0, "PBE0-D3(BJ)": 420.7, "r²SCAN-D4": 421.7, "ωB97M(2)": 423.2, "CCSD(T)": 428.3}, {"member": "ZnHCl (Z = H)", "note": "It's within the check.", "ωB97M-V": 456.2, "PBE0-D3(BJ)": 446.9, "r²SCAN-D4": 452.1, "ωB97M(2)": 454.2, "CCSD(T)": 457.1}, {"member": "ZnMeCl (Z = Me)", "note": "It's within the check.", "ωB97M-V": 458.8, "PBE0-D3(BJ)": 450.3, "r²SCAN-D4": 455.0, "ωB97M(2)": 457.7, "CCSD(T)": 460.3}, {"member": "ZnEtCl (Z = Et)", "note": "It's within the check.", "ωB97M-V": 454.4, "PBE0-D3(BJ)": 445.4, "r²SCAN-D4": 449.5, "ωB97M(2)": 454.0, "CCSD(T)": 456.5}, {"member": "Zn(CF3)Cl (Z = CF3, trifluoromethyl)", "note": "It's within the check.", "ωB97M-V": 440.7, "PBE0-D3(BJ)": 431.3, "r²SCAN-D4": 435.9, "ωB97M(2)": 440.6, "CCSD(T)": 443.1}, {"member": "Zn(SiH3)Cl (Z = SiH3, silyl)", "note": "It's within the check.", "ωB97M-V": 451.4, "PBE0-D3(BJ)": 441.3, "r²SCAN-D4": 449.1, "ωB97M(2)": 451.2, "CCSD(T)": 452.7}, {"member": "ZnFCl (Z = F)", "note": "It's within the check.", "ωB97M-V": 429.2, "PBE0-D3(BJ)": 420.8, "r²SCAN-D4": 424.8, "ωB97M(2)": 425.2, "CCSD(T)": 430.0}, {"member": "ZnCl2 (Z = Cl)", "note": "It's within the check.", "ωB97M-V": 430.9, "PBE0-D3(BJ)": 422.0, "r²SCAN-D4": 426.3, "ωB97M(2)": 428.0, "CCSD(T)": 431.9}, {"member": "ZnClBr (Z = Br)", "note": "It's within the check.", "ωB97M-V": 427.6, "PBE0-D3(BJ)": 418.6, "r²SCAN-D4": 423.2, "ωB97M(2)": 425.9, "CCSD(T)": 429.7}, {"member": "ZnClI (Z = I)", "note": "It's within the check.", "ωB97M-V": 423.6, "PBE0-D3(BJ)": 414.3, "r²SCAN-D4": 419.4, "ωB97M(2)": 422.7, "CCSD(T)": 425.1}, {"member": "ZnCl(NH2) (Z = NH2, amido)", "note": "It's within the check.", "ωB97M-V": 451.0, "PBE0-D3(BJ)": 441.7, "r²SCAN-D4": 444.3, "ωB97M(2)": 448.2, "CCSD(T)": 451.4}, {"member": "ZnCl(NMe2) (Z = NMe2, dimethylamido)", "note": "It's within the check.", "ωB97M-V": 449.3, "PBE0-D3(BJ)": 438.4, "r²SCAN-D4": 437.8, "ωB97M(2)": 446.9, "CCSD(T)": 448.9}, {"member": "ZnCl(NEtMe) (Z = NEtMe, ethylmethylamido)", "note": "It's within the check.", "ωB97M-V": 453.3, "PBE0-D3(BJ)": 443.2, "r²SCAN-D4": 443.1, "ωB97M(2)": 450.4, "CCSD(T)": 452.5}, {"member": "ZnCl(NEt2) (Z = NEt2, diethylamido)", "note": "It's within the check.", "ωB97M-V": 456.9, "PBE0-D3(BJ)": 447.5, "r²SCAN-D4": 447.9, "ωB97M(2)": 453.6, "CCSD(T)": 455.7}, {"member": "ZnCl(OH) (Z = OH, hydroxo)", "note": "It's within the check.", "ωB97M-V": 439.5, "PBE0-D3(BJ)": 431.0, "r²SCAN-D4": 434.2, "ωB97M(2)": 435.8, "CCSD(T)": 439.7}, {"member": "ZnCl(OMe) (Z = OMe, methoxo)", "note": "It's within the check.", "ωB97M-V": 437.4, "PBE0-D3(BJ)": 428.0, "r²SCAN-D4": 430.0, "ωB97M(2)": 434.4, "CCSD(T)": 437.8}, {"member": "ZnCl(OEt) (Z = OEt, ethoxo)", "note": "It's within the check.", "ωB97M-V": 440.1, "PBE0-D3(BJ)": 431.0, "r²SCAN-D4": 433.3, "ωB97M(2)": 436.8, "CCSD(T)": 439.8}, {"member": "ZnCl(OiPr) (Z = OiPr, isopropoxo)", "note": "It's within the check.", "ωB97M-V": 440.5, "PBE0-D3(BJ)": 431.7, "r²SCAN-D4": 433.5, "ωB97M(2)": 437.3, "CCSD(T)": 440.0}, {"member": "ZnCl(OtBu) (Z = OtBu, tert-butoxo)", "note": "It's within the check.", "ωB97M-V": 441.1, "PBE0-D3(BJ)": 432.4, "r²SCAN-D4": 434.0, "ωB97M(2)": 437.6, "CCSD(T)": 440.1}, {"member": "ZnCl(OSiH3) (Z = OSiH3, siloxo)", "note": "It's within the check.", "ωB97M-V": 437.0, "PBE0-D3(BJ)": 428.6, "r²SCAN-D4": 431.3, "ωB97M(2)": 432.5, "CCSD(T)": 436.3}, {"member": "ZnCl(acac) (Z = acac, acetylacetonato)", "note": "It's within the check.", "ωB97M-V": 451.1, "PBE0-D3(BJ)": 443.1, "r²SCAN-D4": 444.9, "ωB97M(2)": 445.1, "CCSD(T)": 447.4}, {"member": "ZnCl(Me-amd) (Z = Me-amd, N,N'-dimethylacetamidinato)", "note": "It's within the check.", "ωB97M-V": 457.5, "PBE0-D3(BJ)": 449.7, "r²SCAN-D4": 450.4, "ωB97M(2)": 453.6, "CCSD(T)": 458.1}], "agreement": {"margin": 4.0, "all methods": {"on_each_member's_sign": {"agree": 22, "disagree": 0}, "on_each_pair's_order": {"agree": 164, "disagree": 0, "too_close_to_tell": 67}}, "PBE0-D3(BJ) against ωB97M-V": {"on_each_member's_sign": {"agree": 22, "disagree": 0}, "on_each_pair's_order": {"agree": 177, "disagree": 0, "too_close_to_tell": 54}, "mean_difference": -8.98, "mean_absolute_difference_as_percent_of_the_mean_size": 2.0, "mean_absolute_difference_in_changes_between_members_as_percent_of_their_mean_size": 7.0}, "r²SCAN-D4 against ωB97M-V": {"on_each_member's_sign": {"agree": 22, "disagree": 0}, "on_each_pair's_order": {"agree": 168, "disagree": 0, "too_close_to_tell": 63}, "mean_difference": -6.08, "mean_absolute_difference_as_percent_of_the_mean_size": 1.4, "mean_absolute_difference_in_changes_between_members_as_percent_of_their_mean_size": 18.8}, "ωB97M(2) against ωB97M-V": {"on_each_member's_sign": {"agree": 22, "disagree": 0}, "on_each_pair's_order": {"agree": 172, "disagree": 0, "too_close_to_tell": 59}, "mean_difference": -2.75, "mean_absolute_difference_as_percent_of_the_mean_size": 0.6, "mean_absolute_difference_in_changes_between_members_as_percent_of_their_mean_size": 13.7}, "CCSD(T) against ωB97M-V": {"on_each_member's_sign": {"agree": 22, "disagree": 0}, "on_each_pair's_order": {"agree": 175, "disagree": 0, "too_close_to_tell": 56}, "mean_difference": 0.314, "mean_absolute_difference_as_percent_of_the_mean_size": 0.2, "mean_absolute_difference_in_changes_between_members_as_percent_of_their_mean_size": 11.8}}}, {"quantity": "the length of the bond that breaks, in Å", "methods_and_checks": ["Relaxed in PBE0-D3(BJ), in the DFT code. On 33 measured gas-phase bond lengths, PBE0-D3(BJ) is off by a mean of 0.009 Å (0.5%), and passes the marks that were set beforehand."], "members": [{"member": "ZnCpCl (Z = Cp)", "PBE0-D3(BJ)": 2.098}, {"member": "ZnHCl (Z = H)", "PBE0-D3(BJ)": 2.084}, {"member": "ZnMeCl (Z = Me)", "PBE0-D3(BJ)": 2.09}, {"member": "ZnEtCl (Z = Et)", "PBE0-D3(BJ)": 2.094}, {"member": "Zn(CF3)Cl (Z = CF3, trifluoromethyl)", "PBE0-D3(BJ)": 2.07}, {"member": "Zn(SiH3)Cl (Z = SiH3, silyl)", "PBE0-D3(BJ)": 2.099}, {"member": "ZnFCl (Z = F)", "PBE0-D3(BJ)": 2.055}, {"member": "ZnCl2 (Z = Cl)", "PBE0-D3(BJ)": 2.066}, {"member": "ZnClBr (Z = Br)", "PBE0-D3(BJ)": 2.071}, {"member": "ZnClI (Z = I)", "PBE0-D3(BJ)": 2.077}, {"member": "ZnCl(NH2) (Z = NH2, amido)", "PBE0-D3(BJ)": 2.074}, {"member": "ZnCl(NMe2) (Z = NMe2, dimethylamido)", "PBE0-D3(BJ)": 2.073}, {"member": "ZnCl(NEtMe) (Z = NEtMe, ethylmethylamido)", "PBE0-D3(BJ)": 2.075}, {"member": "ZnCl(NEt2) (Z = NEt2, diethylamido)", "PBE0-D3(BJ)": 2.078}, {"member": "ZnCl(OH) (Z = OH, hydroxo)", "PBE0-D3(BJ)": 2.065}, {"member": "ZnCl(OMe) (Z = OMe, methoxo)", "PBE0-D3(BJ)": 2.065}, {"member": "ZnCl(OEt) (Z = OEt, ethoxo)", "PBE0-D3(BJ)": 2.067}, {"member": "ZnCl(OiPr) (Z = OiPr, isopropoxo)", "PBE0-D3(BJ)": 2.068}, {"member": "ZnCl(OtBu) (Z = OtBu, tert-butoxo)", "PBE0-D3(BJ)": 2.068}, {"member": "ZnCl(OSiH3) (Z = OSiH3, siloxo)", "PBE0-D3(BJ)": 2.059}, {"member": "ZnCl(acac) (Z = acac, acetylacetonato)", "PBE0-D3(BJ)": 2.101}, {"member": "ZnCl(Me-amd) (Z = Me-amd, N,N'-dimethylacetamidinato)", "PBE0-D3(BJ)": 2.107}]}]}